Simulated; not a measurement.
{"case": "Ga in place of Si at the interface of C54-TiSi₂(010) on Si(001)", "method": "The results below are calculated by density functional theory, and not measured. Each follows the name of its functional. The learned potential PET-MAD relaxed 284 starting structures. From its lowest and displacements of the best, r²SCAN in our DFT code (PAW, 500 eV, Gaussian smearing of 0.1 eV) relaxed 23 to 0.02 eV/Å on a shifted 3×3 k-mesh, and gave the listed sites' values on 5×5. The slab has a dipole correction. Its two ends are held, at the distance that PET-MAD's relaxation or else the clean cell gave, unless r²SCAN's stress across it was over 0.3 GPa and so reset that. HSE06, also in our DFT code, ran on the whole cell at r²SCAN's structures. Its value is its difference from r²SCAN on 3×3, added to r²SCAN's. Taking that on 2×2 instead moves the energies and shifts that are given by up to 0.04 eV. For 5 of HSE06's sites our DFT code warned that a state with a gap or unpaired electrons might lie lower, which wasn't pursued. Band edges are the bulk crystal's in the same functional, placed in the cell by the potential at its atoms. For the lower density, only each region's lowest site, and any undistorted rival of a distorted one, were relaxed again by r²SCAN in a wider cell, with spin where they had it and values on 3×3. The meshes leave a change of under about 0.03 eV between the densities unresolved. A site has spin only where a moment is given. Nothing has spin–orbit coupling.", "check_against_measurements": "This method failed its check against measurements: r²SCAN missed 14 segregation and partition energies at silicides and germanides by 0.46 eV (root mean square), against 0.28 eV for guessing zero, though nearly all of those rest on one study each and about half weren't at equilibrium. Its shifts at the lowest site missed 22 measured changes in the effective barrier, mostly at unknown densities of dopant, by 0.26 eV, against 0.29 eV for guessing no change, and had the right sign for only 11 of the 15 that were 0.1 eV or more. No measurement tested the segregation energy from the semiconductor's interior, which site is lowest, the barriers themselves, or any value in HSE06 or at the lower density.", "numerical_checks": "In 24 cases at contacts, r²SCAN single points in VASP came within 0.08 eV of our DFT code's for one segregation energy each and any shift, and a finer k-mesh moved those by up to 0.04 eV. A longer search found no lower site for that energy but for a form of Se in Si that only a dense sheet can take. A slab thinner by a fifth moved four dopants' energies at one contact by up to 0.07 eV from the semiconductor's interior and 0.13 eV from the metal's.", "limits": "This is one ordered interface at 0 K, with one dopant atom in each cell. It has no steps, dislocations, vacancies, clusters or second phases, which can dominate a real sample, and nothing tests whether so much of the dopant would dissolve.", "interface": "Calculated figures here are r²SCAN's, unless another method is named. C54-TiSi₂ (space group Fddd, with a = 8.23, b = 4.78 and c = 8.52 Å before straining) is laid with its (010) face on Si(001), and its [1 0 0] direction along the semiconductor's [3 1 0]. The semiconductor has r²SCAN's own lattice, and the contact is strained to fit it, by +4.6% along that direction and +1.0% across it. That leaves it under a mean tension of 5.6 GPa, which a relaxed film lacks. That stress lowers a dopant's energy inside the contact by about 0.17 eV for each 5 Å³ that it adds, and does the opposite for one that shrinks the crystal. This orientation was picked because it fits a small cell, and needn't be the one in which a real film grows. The Si ends in a plane of 5 Si, with 1 bond between those atoms. The next plane has 1 Ti, and the one over it 4 Si and 2 Ti. The bonds from the semiconductor to the contact, up to 1.2 times the sum of the covalent radii, are 18 Si–Ti of 2.52 to 3.15 Å and 6 Si–Si of 2.41 to 2.45 Å. The slab has 29 Å of the semiconductor under 17 Å of the contact. The contact's far face is held on the strained crystal's sites, and is bare. The clean slab is calculated without spin, though r²SCAN would give that face moments of up to 0.5 μB an atom. Hydrogen closes every bond of the semiconductor's far face. The learned potential PET-MAD searched over where each crystal ends and how the two lie, with single atoms of Ti and Si added or removed, and r²SCAN relaxed 10 of its lowest structures. The lowest of those was taken. Short anneals with that potential then found no lower arrangement of the same atoms. The search may have missed a lower structure, and kept only abrupt ones, so any mixing or further reaction of the two crystals is left out. The structure wasn't compared with a measured one.", "definitions": "The segregation energy is that of the cell with Ga on the lowest site found at the interface, less that with it on the lowest found in one side's interior, both in place of Si. It is negative where the dopant prefers the interface, which reaches from about 3.4 Å under the boundary to 4.2 Å over it. The boundary is the height at which Si, below, meets C54-TiSi₂. The energies in sites count from that lowest site at the interface. Every cell is neutral and has one dopant, so in an interior too the dopants form a sheet. Its carriers can pass to the other side, 1 to 2 nm away, so that reference isn't a bulk crystal's at a set Fermi level. The shift is the doped cell's barrier for electrons less the clean cell's, from the electrostatic potential at the deep atoms of each side, so that it includes any band bending in the first 1 to 2 nm. The barrier for holes changes by as much the other way. A barrier lies between the Fermi level and a band edge of bulk Si, and is negative where the Fermi level is in that band. Ga was also tried in place of Ti or as an interstitial, with DFT only where the potential put that near the lowest. Sites that replace different atoms are compared at the chemical potentials that the crystals Si and TiSi₂ set.", "warnings": ["In r²SCAN the fit leaves C54-TiSi₂ under a mean tension of 5.6 GPa, which can move a misfitting dopant's energy there by tenths of an eV from a relaxed film's.", "Some of these results are doubtful; see the notes after them."], "dopant_density_in_1e14_per_cm2": 1.35, "segregation_energy_eV": {"from the interior of Si": {"r2SCAN": -1.18, "HSE06": -1.43}, "from the interior of C54-TiSi₂": {"r2SCAN": -0.77, "HSE06": -0.87}}, "electron_barrier_shift_eV": {"r2SCAN": 0.03, "HSE06": 0.04}, "lowest_site_at_the_interface": {"relaxed_in": "r2SCAN", "place": "the first atomic layer of Si", "sort": "in place of Si", "height_over_the_boundary_A": 0.2, "neighbours": "6 Si at 2.49 to 2.79 Å and 2 Ti at 3.15 to 3.18 Å", "replaces_atom": 105}, "partition_energy_eV": {"inside C54-TiSi₂ less inside Si": {"r2SCAN": -0.41, "HSE06": -0.56}}, "barriers_eV": {"r2SCAN": {"clean": {"for electrons": 0.27, "for holes": 0.51}, "doped": {"for electrons": 0.3, "for holes": 0.48}}, "HSE06": {"clean": {"for electrons": 0.38, "for holes": 0.77}, "doped": {"for electrons": 0.42, "for holes": 0.73}}}, "at_a_lower_density_in_r2SCAN": {"dopant_density_in_1e14_per_cm2": 0.67, "segregation_energy_eV": {"from the interior of Si": -1.11, "from the interior of C54-TiSi₂": -0.76}, "electron_barrier_shift_eV": 0.01, "neighbours_at_the_interface": "6 Si at 2.49 to 2.79 Å and 2 Ti at 3.16 to 3.17 Å"}, "sites": [{"relaxed_in": "r2SCAN", "place": "the interior of Si", "sort": "in place of Si", "height_over_the_boundary_A": -15.0, "neighbours": "4 Si at 2.38 to 2.39 Å", "replaces_atom": 53, "counts_as_the_interface": false, "energy_eV": {"r2SCAN": 1.18, "HSE06": 1.43}, "raises_the_upper_ends_levels_against_the_lowers_by_eV": {"r2SCAN": -0.58}}, {"relaxed_in": "r2SCAN", "place": "the seventh atomic layer of Si", "sort": "in place of Si", "height_over_the_boundary_A": -8.2, "neighbours": "4 Si at 2.38 to 2.39 Å", "replaces_atom": 94, "counts_as_the_interface": false, "energy_eV": {"r2SCAN": 0.99}, "raises_the_upper_ends_levels_against_the_lowers_by_eV": {"r2SCAN": -0.54}}, {"relaxed_in": "r2SCAN", "place": "the third atomic layer of Si", "sort": "in place of Si", "height_over_the_boundary_A": -2.8, "neighbours": "4 Si at 2.37 to 2.43 Å", "replaces_atom": 118, "counts_as_the_interface": true, "energy_eV": {"r2SCAN": 0.38, "HSE06": 0.44}, "electron_barrier_shift_eV": {"r2SCAN": 0.28, "HSE06": 0.33}}, {"relaxed_in": "r2SCAN", "place": "the second atomic layer of Si", "sort": "in place of Si", "height_over_the_boundary_A": -1.4, "neighbours": "4 Si at 2.36 to 2.55 Å and 1 Ti at 2.60 Å", "replaces_atom": 99, "counts_as_the_interface": true, "energy_eV": {"r2SCAN": 0.12}, "electron_barrier_shift_eV": {"r2SCAN": 0.11}}, {"relaxed_in": "r2SCAN", "place": "the second atomic layer of Si", "sort": "in place of Si", "height_over_the_boundary_A": -1.3, "neighbours": "4 Si at 2.41 to 2.54 Å and 1 Ti at 2.94 Å", "replaces_atom": 104, "counts_as_the_interface": true, "energy_eV": {"r2SCAN": 0.1, "HSE06": 0.13}, "electron_barrier_shift_eV": {"r2SCAN": 0.13, "HSE06": 0.15}}, {"relaxed_in": "r2SCAN", "place": "the first atomic layer of Si", "sort": "in place of Si", "height_over_the_boundary_A": -0.3, "neighbours": "4 Si at 2.46 to 2.49 Å and 2 Ti at 2.71 to 2.92 Å", "replaces_atom": 100, "counts_as_the_interface": true, "energy_eV": {"r2SCAN": 0.21}, "electron_barrier_shift_eV": {"r2SCAN": 0.03}}, {"relaxed_in": "r2SCAN", "place": "the first atomic layer of Si", "sort": "in place of Si", "height_over_the_boundary_A": 0.2, "neighbours": "6 Si at 2.49 to 2.79 Å and 2 Ti at 3.15 to 3.18 Å", "replaces_atom": 105, "counts_as_the_interface": true, "energy_eV": {"r2SCAN": 0.0, "HSE06": 0.0}, "electron_barrier_shift_eV": {"r2SCAN": 0.03, "HSE06": 0.04}}, {"relaxed_in": "r2SCAN", "place": "the interior of C54-TiSi₂", "sort": "in place of Si", "height_over_the_boundary_A": 7.2, "neighbours": "5 Si at 2.56 to 2.85 Å and 5 Ti at 2.61 to 2.92 Å", "replaces_atom": 153, "counts_as_the_interface": false, "energy_eV": {"r2SCAN": 0.77, "HSE06": 0.87}}, {"relaxed_in": "r2SCAN", "place": "the interior of C54-TiSi₂", "sort": "in place of Si", "height_over_the_boundary_A": 7.2, "neighbours": "5 Si at 2.55 to 2.85 Å and 5 Ti at 2.60 to 2.92 Å", "replaces_atom": 180, "counts_as_the_interface": false, "energy_eV": {"r2SCAN": 0.78}}], "change_in_an_electrons_potential_energy": {"about": "In r²SCAN, with the dopant on that lowest site: the median over the other atoms in slices of 4 Å, against the deep atoms of Si.", "height_over_the_boundary_A": [-29, -26, -22, -18, -14, -10, -6, -2, 2, 6, 10, 14, 17], "eV": [0.0, 0.0, 0.0, 0.0, 0.0, 0.0, 0.01, 0.01, -0.02, -0.02, -0.03, -0.03, -0.03]}, "structures": {"about": "Cartesian positions in Å, both relaxed in r²SCAN. The doped one has the lowest site at the interface, and began from PET-MAD's relaxed structure. Atoms count from 1.", "cell": [[3.8496, 7.6993, 0.0], [-7.6993, 3.8496, 0.0], [0.0, 0.0, 59.586]], "boundary_z": 36.43, "held_atoms": [1, 2, 9, 10, 17, 18, 25, 26, 33, 34, 41, 42, 43, 44, 45, 46, 47, 48, 49, 50, 173, 174, 175, 176, 177, 178, 200, 201, 202, 203, 204, 205], "clean": ["Si -3.531 3.839 7.873", "Si -3.879 5.763 9.159", "Si -1.948 1.913 10.519", "Si -1.911 3.838 11.879", "Si -3.836 11.537 13.239", "Si 0.011 1.913 14.600", "Si -1.914 9.612 15.961", "Si -5.763 3.837 17.322", "Si -3.531 7.689 7.875", "Si -3.879 9.614 9.160", "Si -1.949 5.763 10.519", "Si -1.911 7.688 11.878", "Si 0.014 3.838 13.239", "Si 0.011 5.762 14.600", "Si -5.763 5.762 15.961", "Si -5.763 7.687 17.322", "Si -7.380 3.839 7.875", "Si -0.028 1.913 9.161", "Si -1.948 9.613 10.519", "Si -5.760 3.838 11.879", "Si 0.014 7.687 13.239", "Si 0.011 9.612 14.600", "Si 1.936 5.762 15.961", "Si 1.936 7.686 17.322", "Si 0.321 3.838 7.875", "Si -0.029 5.763 9.159", "Si -5.798 5.763 10.520", "Si -5.761 7.688 11.879", "Si -3.836 3.838 13.240", "Si -3.839 5.763 14.600", "Si -1.914 1.912 15.961", "Si -1.913 3.837 17.321", "Si 0.317 7.688 7.872", "Si -0.027 9.613 9.159", "Si 1.900 5.764 10.519", "Si 1.938 7.688 11.879", "Si -3.836 7.688 13.239", "Si -3.838 9.612 14.600", "Si -1.914 5.762 15.961", "Si -1.913 7.687 17.322", "H -2.058 3.840 7.670", "H -4.098 3.837 6.500", "H -4.095 7.688 6.501", "H -2.058 7.689 7.674", "H -5.907 3.838 7.671", "H 3.602 7.690 6.502", "H -0.246 3.837 6.502", "H 1.794 3.838 7.672", "H 1.790 7.686 7.668", "H -0.251 7.690 6.500", "Si 0.012 7.686 18.684", "Si 0.012 9.612 20.044", "Si 1.936 5.760 21.405", "Si 1.936 7.684 22.766", "Si -3.835 7.686 24.127", "Si -3.837 9.610 25.489", "Si -1.905 5.751 26.850", "Si -1.908 7.671 28.208", "Si 0.021 3.839 29.586", "Si -3.837 3.837 18.683", "Si -3.837 5.761 20.044", "Si -1.913 1.911 21.406", "Si -1.912 3.836 22.767", "Si -3.840 11.534 24.127", "Si 0.008 1.909 25.487", "Si -1.916 9.605 26.854", "Si -5.755 3.841 28.201", "Si 0.012 7.683 29.579", "Si -3.838 7.686 18.683", "Si -3.838 9.611 20.044", "Si -1.913 5.761 21.406", "Si -1.911 7.687 22.766", "Si 0.015 3.834 24.127", "Si 0.018 5.758 25.489", "Si -5.761 5.760 26.838", "Si -5.768 7.680 28.202", "Si -3.844 3.828 29.583", "Si -3.838 11.536 18.683", "Si 0.012 1.912 20.044", "Si -1.912 9.611 21.405", "Si -5.764 3.837 22.766", "Si 0.012 7.685 24.130", "Si 0.008 9.612 25.489", "Si 1.941 5.765 26.854", "Si 1.934 7.698 28.210", "Si -3.843 7.651 29.551", "Si 0.011 3.836 18.683", "Si 0.012 5.761 20.044", "Si -5.762 5.761 21.404", "Si -5.760 7.684 22.766", "Si -3.839 3.836 24.126", "Si -3.831 5.761 25.487", "Si -1.919 1.918 26.850", "Si -1.911 3.834 28.227", "Si -7.679 3.871 29.552", "Si 0.011 5.763 30.950", "Si -5.757 5.755 32.384", "Si -5.655 7.774 33.661", "Si -3.944 3.662 35.020", "Si -4.582 5.644 36.228", "Si 0.014 9.603 30.949", "Si 1.999 5.780 32.226", "Si 2.007 7.657 33.621", "Si -3.801 7.712 35.158", "Si -3.839 9.612 36.748", "Si -3.857 5.744 30.957", "Si -1.898 1.907 32.310", "Si -1.922 3.835 33.662", "Si 3.833 7.658 35.160", "Si 0.685 2.072 36.230", "Si -3.834 9.611 30.833", "Si -1.931 5.760 32.307", "Si -1.978 7.708 33.617", "Si 0.112 4.029 34.951", "Si -0.353 5.997 36.362", "Si 0.034 1.926 30.965", "Si -1.970 9.592 32.232", "Si -5.851 3.742 33.677", "Si 0.014 7.683 34.804", "Si 0.394 9.356 36.374", "Ti -2.752 6.849 37.665", "Ti -5.762 5.777 38.760", "Si 1.625 6.012 37.725", "Si -0.051 3.373 38.125", "Si -2.544 2.439 38.929", "Si -1.269 5.300 38.936", "Ti -4.808 2.893 40.024", "Ti -3.836 9.631 41.186", "Si -0.351 2.052 40.127", "Si 2.253 7.442 40.070", "Si -0.561 6.504 41.273", "Si 0.587 8.920 41.274", "Ti -2.869 6.760 42.425", "Si 1.619 6.043 42.448", "Si 0.325 3.584 42.434", "Ti -1.080 0.867 37.678", "Ti 0.019 7.718 38.804", "Si -3.754 4.366 38.090", "Si -1.603 9.394 37.723", "Si -4.512 8.205 38.916", "Si -3.165 11.054 38.918", "Ti 0.992 4.835 40.039", "Ti -1.911 3.861 41.201", "Si -2.228 7.977 40.060", "Si -3.476 5.657 40.122", "Si -6.337 4.548 41.267", "Si -5.185 7.016 41.266", "Ti -0.953 0.960 42.428", "Si -4.145 4.136 42.434", "Si -1.593 9.377 42.445", "Ti -1.884 3.823 36.472", "Ti -5.761 5.784 43.600", "Si -2.524 2.618 43.611", "Si -1.297 5.104 43.611", "Ti -4.798 2.901 44.789", "Ti -3.836 9.634 45.983", "Si -0.323 2.212 44.799", "Si 2.271 7.431 44.808", "Si -0.603 6.457 45.992", "Si 0.631 8.962 45.993", "Ti -2.872 6.744 47.177", "Ti -5.760 5.784 48.353", "Si 1.600 6.068 47.183", "Si 0.354 3.576 47.178", "Si -2.526 2.635 48.361", "Si -1.295 5.084 48.361", "Ti -4.799 2.898 49.555", "Ti -3.835 9.633 50.735", "Si -0.326 2.189 49.562", "Si 2.277 7.450 49.563", "Si -0.602 6.476 50.767", "Si 0.631 8.942 50.768", "Ti -2.873 6.745 51.897", "Ti -5.760 5.783 53.086", "Si 1.596 6.060 51.897", "Si 0.357 3.582 51.898", "Si -2.529 2.619 53.086", "Si -1.290 5.097 53.085", "Ti 0.013 7.712 43.602", "Si -4.449 8.388 43.618", "Si -3.224 10.879 43.618", "Ti 0.976 4.818 44.790", "Ti -1.911 3.860 45.987", "Si -2.244 7.988 44.808", "Si -3.498 5.507 44.798", "Si -6.380 4.536 45.990", "Si -5.141 7.033 45.989", "Ti -0.950 0.975 47.177", "Ti 0.014 7.709 48.352", "Si -4.176 4.143 47.178", "Si -1.573 9.350 47.183", "Si -4.449 8.405 48.363", "Si -3.222 10.862 48.363", "Ti 0.977 4.819 49.555", "Ti -1.911 3.859 50.736", "Si -2.249 7.967 49.563", "Si -3.495 5.529 49.562", "Si -6.375 4.555 50.769", "Si -5.145 7.012 50.770", "Ti -0.948 0.971 51.897", "Ti 0.014 7.708 53.086", "Si -4.179 4.135 51.897", "Si -1.568 9.356 51.898", "Si -4.454 8.393 53.086", "Si -3.215 10.872 53.085"], "doped": ["Si -3.531 3.839 7.816", "Si -3.879 5.763 9.102", "Si -1.949 1.914 10.463", "Si -1.911 3.838 11.823", "Si -3.836 11.537 13.185", "Si 0.011 1.913 14.546", "Si -1.914 9.612 15.908", "Si -5.763 3.838 17.269", "Si -3.531 7.689 7.818", "Si -3.879 9.614 9.103", "Si -1.949 5.763 10.462", "Si -1.911 7.688 11.822", "Si 0.014 3.838 13.185", "Si 0.011 5.763 14.546", "Si -5.763 5.763 15.908", "Si -5.763 7.688 17.270", "Si -7.380 3.839 7.818", "Si -0.028 1.913 9.104", "Si -1.948 9.613 10.462", "Si -5.761 3.838 11.823", "Si 0.013 7.688 13.184", "Si 0.011 9.612 14.546", "Si 1.936 5.763 15.908", "Si 1.936 7.687 17.270", "Si 0.321 3.838 7.818", "Si -0.029 5.763 9.102", "Si -5.798 5.763 10.464", "Si -5.761 7.688 11.823", "Si -3.836 3.838 13.185", "Si -3.839 5.763 14.546", "Si -1.914 1.913 15.908", "Si -1.913 3.838 17.269", "Si 0.317 7.688 7.815", "Si -0.027 9.613 9.102", "Si 1.900 5.764 10.463", "Si 1.938 7.688 11.824", "Si -3.836 7.688 13.184", "Si -3.839 9.613 14.546", "Si -1.914 5.763 15.908", "Si -1.913 7.688 17.270", "H -2.058 3.840 7.613", "H -4.098 3.837 6.443", "H -4.095 7.688 6.444", "H -2.058 7.689 7.617", "H -5.907 3.838 7.614", "H 3.602 7.690 6.445", "H -0.246 3.837 6.445", "H 1.794 3.838 7.615", "H 1.790 7.686 7.611", "H -0.251 7.690 6.443", "Si 0.012 7.687 18.632", "Si 0.012 9.612 19.993", "Si 1.936 5.761 21.355", "Si 1.936 7.686 22.716", "Si -3.835 7.687 24.077", "Si -3.837 9.611 25.440", "Si -1.905 5.753 26.802", "Si -1.906 7.674 28.161", "Si 0.025 3.839 29.535", "Si -3.837 3.838 18.631", "Si -3.837 5.762 19.992", "Si -1.913 1.912 21.355", "Si -1.912 3.837 22.716", "Si -3.839 11.535 24.077", "Si 0.008 1.911 25.437", "Si -1.915 9.607 26.804", "Si -5.757 3.843 28.152", "Si 0.013 7.685 29.534", "Si -3.838 7.687 18.631", "Si -3.838 9.612 19.993", "Si -1.913 5.763 21.355", "Si -1.911 7.688 22.716", "Si 0.014 3.836 24.077", "Si 0.017 5.759 25.440", "Si -5.761 5.762 26.787", "Si -5.765 7.680 28.152", "Si -3.847 3.832 29.533", "Si -3.838 11.537 18.631", "Si 0.012 1.913 19.992", "Si -1.912 9.613 21.354", "Si -5.763 3.839 22.715", "Si 0.012 7.687 24.080", "Si 0.009 9.614 25.440", "Si 1.941 5.766 26.805", "Si 1.933 7.698 28.162", "Si -3.841 7.656 29.504", "Si 0.011 3.838 18.631", "Si 0.012 5.762 19.993", "Si -5.762 5.762 21.353", "Si -5.761 7.685 22.716", "Si -3.839 3.838 24.076", "Si -3.831 5.762 25.437", "Si -1.918 1.919 26.802", "Si -1.911 3.836 28.179", "Si -7.681 3.870 29.505", "Si 0.018 5.760 30.901", "Si -5.756 5.758 32.324", "Si -5.663 7.768 33.610", "Si -3.945 3.644 34.983", "Si -4.570 5.624 36.201", "Si 0.008 9.609 30.900", "Si 1.999 5.787 32.190", "Si 1.994 7.679 33.572", "Si -3.802 7.650 35.080", "Ga -3.836 9.620 36.623", "Si -3.852 5.748 30.907", "Si -1.905 1.919 32.258", "Si -1.920 3.836 33.629", "Si 3.834 7.722 35.076", "Si 0.684 2.082 36.200", "Si -3.834 9.613 30.793", "Si -1.922 5.752 32.256", "Si -1.967 7.690 33.570", "Si 0.113 4.041 34.924", "Si -0.343 6.002 36.353", "Si 0.031 1.926 30.914", "Si -1.970 9.587 32.193", "Si -5.844 3.752 33.621", "Si 0.013 7.686 34.786", "Si 0.386 9.354 36.367", "Ti -2.752 6.851 37.655", "Ti -5.763 5.782 38.744", "Si 1.616 6.038 37.749", "Si -0.055 3.375 38.107", "Si -2.548 2.436 38.923", "Si -1.265 5.313 38.927", "Ti -4.792 2.906 40.032", "Ti -3.838 9.635 41.191", "Si -0.353 2.058 40.113", "Si 2.262 7.434 40.057", "Si -0.569 6.512 41.268", "Si 0.593 8.920 41.269", "Ti -2.873 6.767 42.420", "Si 1.613 6.047 42.443", "Si 0.323 3.587 42.433", "Ti -1.081 0.873 37.669", "Ti 0.020 7.723 38.817", "Si -3.750 4.372 38.086", "Si -1.596 9.377 37.750", "Si -4.541 8.214 38.901", "Si -3.141 11.055 38.907", "Ti 0.973 4.830 40.045", "Ti -1.912 3.866 41.198", "Si -2.238 7.994 40.043", "Si -3.474 5.665 40.111", "Si -6.340 4.552 41.257", "Si -5.185 7.022 41.258", "Ti -0.952 0.961 42.423", "Si -4.146 4.141 42.432", "Si -1.591 9.380 42.440", "Ti -1.891 3.833 36.452", "Ti -5.762 5.787 43.598", "Si -2.522 2.620 43.608", "Si -1.302 5.109 43.608", "Ti -4.797 2.905 44.785", "Ti -3.837 9.637 45.982", "Si -0.325 2.212 44.798", "Si 2.271 7.434 44.806", "Si -0.604 6.461 45.991", "Si 0.630 8.965 45.992", "Ti -2.873 6.746 47.175", "Ti -5.761 5.787 48.352", "Si 1.599 6.069 47.182", "Si 0.353 3.578 47.177", "Si -2.526 2.637 48.361", "Si -1.296 5.087 48.361", "Ti -4.799 2.899 49.554", "Ti -3.835 9.635 50.734", "Si -0.326 2.191 49.562", "Si 2.277 7.451 49.562", "Si -0.603 6.476 50.766", "Si 0.631 8.943 50.767", "Ti -2.873 6.745 51.897", "Ti -5.760 5.783 53.086", "Si 1.596 6.060 51.897", "Si 0.357 3.582 51.898", "Si -2.529 2.619 53.086", "Si -1.290 5.097 53.085", "Ti 0.012 7.716 43.601", "Si -4.450 8.394 43.615", "Si -3.225 10.880 43.615", "Ti 0.973 4.819 44.787", "Ti -1.912 3.863 45.985", "Si -2.246 7.992 44.805", "Si -3.499 5.512 44.797", "Si -6.380 4.539 45.988", "Si -5.142 7.035 45.987", "Ti -0.950 0.977 47.176", "Ti 0.013 7.711 48.351", "Si -4.176 4.146 47.178", "Si -1.573 9.353 47.181", "Si -4.449 8.407 48.362", "Si -3.223 10.865 48.362", "Ti 0.977 4.821 49.554", "Ti -1.911 3.861 50.735", "Si -2.250 7.968 49.562", "Si -3.496 5.530 49.561", "Si -6.376 4.556 50.769", "Si -5.145 7.013 50.770", "Ti -0.948 0.971 51.897", "Ti 0.014 7.708 53.086", "Si -4.179 4.135 51.897", "Si -1.568 9.356 51.898", "Si -4.454 8.393 53.086", "Si -3.215 10.872 53.085"]}, "notes_on_the_results": {"warnings": ["In r²SCAN a site about halfway to the interior of Si differs from the like site there by −0.20 eV, so that reference depends on its depth or its neighbours."]}, "run_times": ["r²SCAN relaxation in our DFT code, 24 runs (205 atoms): 275 to 733 s each on 16 vCPUs (AMD EPYC, Intel Xeon).", "search of the dopant's sites with the learned potential PET-MAD (205 atoms): 1,305 s on 16 vCPUs (AMD EPYC).", "r²SCAN single point in our DFT code, 22 runs (205 atoms): 86 to 611 s each on 16 vCPUs (AMD EPYC).", "run in our DFT code that needed a larger machine, 3 runs (205 atoms): 548 to 659 s each on 16 vCPUs (AMD EPYC).", "r²SCAN single point in our DFT code (205 atoms): 1,482 s on 32 vCPUs (AMD EPYC).", "r²SCAN single point in our DFT code, 6 runs (205 to 410 atoms): 261 to 638 s each on 32 vCPUs (AMD EPYC).", "HSE06 single point in our DFT code, 12 runs (205 atoms): 177 to 557 s each on 32 vCPUs (AMD EPYC).", "HSE06 single point in our DFT code, 3 runs (205 atoms): 5,445 to 10,749 s each on 60 vCPUs (AMD EPYC).", "r²SCAN relaxation in our DFT code, 4 runs (410 atoms): 266 to 418 s each on 32 vCPUs (AMD EPYC).", "r²SCAN band edges of a bulk crystal in our DFT code, 2 runs (2 atoms): 5 s each on 16 vCPUs (AMD EPYC).", "HSE06 band edges of a bulk crystal in our DFT code (2 atoms): 7 s on 16 vCPUs (AMD EPYC)."]}